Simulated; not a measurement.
{"formula": "CaCl2", "space_group": "P4_2/mnm", "property": "band gap under pressure", "method": {"name": "r²SCAN+rVV10, from cells of slightly less and more volume with the shape and atoms relaxed, at 0 K", "program": "dft", "known_error": "In our tests of r²SCAN on nine mostly stiff crystals without moments, the gap's dE/d ln V was on average 1.0 eV from the measured one and its dE/dP 7 meV per GPa, though a soft crystal's error per GPa can be many times that."}, "notes": ["The remaining notes are on the crystal's structure and ground state.", "A measured crystal that otherwise matches it is reported with a distortion to a lower symmetry, which the calculated one lacks.", "A real form can lie above another if it is made at high pressure or temperature. DFT can also misrank two forms, as r²SCAN puts rutile above anatase, and hcp Co above bcc.", "The gap of a halide in r²SCAN+rVV10 is typically 25 to 35% too narrow, by our tests."], "caution": "Some of these results are doubtful; see the notes after them.", "structure": {"cell": {"a": 6.365, "c": 4.147}, "sites": [["Ca", "2a", 0, 0, 0], ["Cl", "4f", 0.3026, 0.3026, 0]], "relaxed_in": "r²SCAN+rVV10", "starting_structure": "a calculated one from the Materials Project"}, "values": {"gap_slope_with_pressure_meV_per_GPa": 2.6, "gap_slope_with_log_volume_eV": -0.1, "least_direct_gap_slope_with_log_volume_eV": -0.1, "hydrostatic_bulk_modulus_GPa": 37.4}, "ground_state": {"method": "r²SCAN+rVV10", "program": "dft", "energy_above_hull_meV_per_atom": 13, "band_gap_eV": 5.88, "magnetic_order": "none"}, "notes_on_the_results": {"notes": ["With 2% less and more volume (steps of 0.02 in ln V), and the shape and atoms relaxed, the pressure changes by +0.78 and −0.71 GPa, which is a bulk modulus of 37.4 GPa. Each 1% of volume changes a by 0.36% and c by 0.27%.", "The r²SCAN+rVV10 gap changes by +1 meV when squeezed and by −2 meV when stretched, so dE/d ln V is −0.10 eV and dE/dP is 2.6 meV per GPa.", "The gap stays direct, so the least direct gap has nearly the same slope.", "A small strain leads to a lower energy, so the structure may be unstable, and these results are for it with its symmetry kept.", "A slope of under 1 eV in the volume is within the method's error, so even its sign is unsure.", "The remaining notes are on the crystal's structure and ground state.", "The crystal lies 13 meV per atom above another structure of this formula, one built by analogy in space group Pbca."]}, "run_times": {"this_property": ["r²SCAN+rVV10 relaxation in a fixed cell, 5 runs (6 atoms, 216 k-points): from 8 s (1 step) to 12 s (3 steps) on 4 vCPUs (AMD EPYC), summing to 49 s.", "r²SCAN+rVV10 single point with band energies, 3 runs (6 atoms, bands at 58 k-points): from 8 s (54 k-points) to 10 s (48 k-points) on 4 vCPUs (AMD EPYC), summing to 27 s.", "Together these used 5.1 vCPU-minutes."]}}